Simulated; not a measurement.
{"formula": "Zr2Se", "space_group": "Pnnm", "property": "Bader charges", "method": {"name": "r²SCAN, with Bader's analysis of the density", "program": "our DFT code", "known_error": "In our tests on over 100 crystals, our DFT code's and VASP's mean charges of an element differed by 0.01 e in the median, and by about 0.3 e at most, in perchlorates, where our DFT code's match a calculation with all the electrons."}, "notes": ["Sites are numbered by element in the order of the structure's list, and are given only where an element's atoms differ by 0.05 e or more.", "A Bader charge is not an oxidation state: in a salt it's usually smaller, and in an alloy it also counts how the atoms share the space.", "Our own script averages the atoms' charges, and gives any maximum of the density on a bond between two like atoms of a non-metal or metalloid to those atoms.", "Electrons between the atoms, as in an electride, count as an atom's unless the density has a maximum there."], "caution": "The crystal's structure or ground state is in some doubt; see the notes after the results.", "values": {"mean_charges_e": {"Zr": 0.78, "Se": -1.56}, "charges_of_unlike_sites_e": {"Zr1": 0.62, "Zr2": 0.51, "Zr3": 1.02, "Zr4": 0.86, "Zr5": 0.77, "Zr6": 0.9, "Se1": -1.54, "Se2": -1.51, "Se3": -1.64}, "mean_basin_volumes_Å3": {"Zr": 18.7, "Se": 23.4}}, "structure": {"cell": {"a": 12.695, "b": 15.857, "c": 3.624}, "sites": [["Zr", "4g", 0.0322, 0.1105, 0], ["Zr", "4g", 0.0843, 0.5805, 0], ["Zr", "4g", 0.3002, 0.7038, 0], ["Zr", "4g", 0.3509, 0.4767, 0], ["Zr", "4g", 0.378, 0.9236, 0], ["Zr", "4g", 0.4213, 0.247, 0], ["Se", "4g", 0.078, 0.293, 0], ["Se", "4g", 0.1833, 0.8491, 0], ["Se", "4g", 0.2534, 0.0801, 0]], "relaxed_in": "r²SCAN", "starting_structure": "a measured one from the Crystallography Open Database"}, "ground_state": {"method": "r²SCAN", "program": "our DFT code", "energy_above_hull_meV_per_atom": 0, "magnetic_order": "none"}, "notes_on_the_results": {"notes": ["The remaining notes are on the crystal's structure and ground state.", "Learned potentials relaxed some other structures of this formula and put them higher, and DFT didn't calculate them, so one may still be lower."]}, "run_times": {"this_property": ["Our DFT code, r²SCAN single point with Bader charges (36 atoms, 120 k-points): 82 s on 16 vCPUs (AMD EPYC)."]}}